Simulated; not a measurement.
{"formula": "Ta2Co3Ni2", "space_group": "C2/m", "property": "electric field gradients and quadrupole couplings", "method": {"name": "r²SCAN", "program": "our DFT code", "known_error": "In our tests on 74 crystals, none a known magnet or with a U, 83 quadrupole couplings lay typically 10% from the measured ones, but small ones can be far off, and in four salts with nearly degenerate d orbitals Fe's Mössbauer splittings were mostly 1.6 to 3 times too large."}, "notes": ["The gradients are for atoms at rest. Vzz is the tensor's principal value of largest size. A coupling is the size of eQVzz/h, for the isotope's tabulated quadrupole moment Q (Stone, IAEA, INDC(NDS)-0833, 2021). A site's number counts its element's sites in the structure's order.", "Spin–orbit coupling is left out, which can move the gradients at and beside Ta. In our tests it moved some heavy elements' by next to nothing, and Bi's in Bi₂Se₃ by over half.", "The gradient at Ni is less sure than the known error says. In our repeats of gradients over 0.3 × 10²¹ V/m² that passed our other checks, our DFT code's and VASP's sizes differed by over a quarter at 17 of 48 sites of Ni and 12 of 44 of Ir, against 4% of all others.", "The gradients are those of the magnetic state, whose order, uneven filling of the orbitals or slight distortion can give a site a gradient or an asymmetry that the structure's symmetry forbids. Where it makes a site's atoms differ, the largest is given. An NQR line leaves out the hyperfine field of that order, which would split it.", "The remaining notes are on the crystal's structure and ground state.", "r²SCAN puts the magnetic metals Cr, Fe and Co too low in energy beside many of their compounds, so one that has been made can seem unstable, most of all where that element is among its competing phases.", "r²SCAN can give a metal moments that are too large, or that the real one lacks, and can choose the wrong order."], "caution": "Some of these results are doubtful; see the notes after them.", "values": {"sites": {"Ta": {"Vzz_1e21_V_per_m2": 6.24, "asymmetry": 0.42, "isotope": "181Ta", "quadrupole_coupling_size_MHz": 478, "highest_NQR_line_MHz": 101}, "Co1": {"Vzz_1e21_V_per_m2": -3.48, "asymmetry": 0.09, "Vzz_axis": "at 46° to its shortest bond (to Co)", "isotope": "59Co", "quadrupole_coupling_size_MHz": 35.3, "highest_NQR_line_MHz": 7.56}, "Co2": {"Vzz_1e21_V_per_m2": -2.14, "asymmetry": 0.35, "Vzz_axis": "along its bonds to Co and Ta", "isotope": "59Co", "quadrupole_coupling_size_MHz": 21.7, "highest_NQR_line_MHz": 4.59}, "Ni": {"Vzz_1e21_V_per_m2": -2.41, "asymmetry": 0.26, "isotope": "61Ni", "quadrupole_coupling_size_MHz": 9.44, "highest_NQR_line_MHz": 4.77}}}, "structure": {"cell": {"a": 8.221, "b": 3.582, "c": 6.001, "beta": 99.15}, "sites": [["Ta", "4i", 0.4155, 0, 0.2708], ["Co", "2a", 0, 0, 0], ["Co", "4i", 0.2959, 0, 0.8574], ["Ni", "4i", 0.1422, 0, 0.4318]], "relaxed_in": "r²SCAN", "starting_structure": "a calculated one from the Alexandria database"}, "ground_state": {"method": "r²SCAN", "program": "our DFT code", "energy_above_hull_meV_per_atom": 75, "magnetic_order": "ferromagnetic"}, "notes_on_the_results": {"notes": ["By Löwdin's projections, Co1's d orbitals hold 7.76 electrons, and dxy + dx²−y² − (dxz + dyz)/2 − dz² is −0.07, with z along the axis of Vzz; Co2's d orbitals hold 7.85 electrons, and dxy + dx²−y² − (dxz + dyz)/2 − dz² is −0.08, with z along the axis of Vzz. These counts move charge from anions to cations, so they compare only between sites with like neighbours, and to about 0.03 electron. A positive imbalance makes Vzz more positive, but uneven p orbitals, which aren't counted, often outweigh it.", "At Ta and Ni, a coarser mesh of k-points may change the gradient by up to a quarter, or by 0.04 × 10²¹ V/m² where it is small."]}, "run_times": {"this_property": ["Our DFT code, r²SCAN single point with electric field gradients, 2 runs (7 atoms, spin-polarised): 99 s (2,304 k-points) and 6.3 min (4,732 k-points) on 16 vCPUs.", "Our DFT code, r²SCAN single point (7 atoms, 1,152 k-points, spin-polarised): 87 s on 16 vCPUs (Intel Xeon).", "Together these used 2.5 vCPU-hours."]}}